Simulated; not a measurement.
{"formula": "Mn2RhZn", "space_group": "F-43m", "property": "plasma frequency and Fermi velocity", "method": {"name": "r²SCAN", "program": "The DFT code and BoltzTraP2 26.3.1", "known_error": "In our tests on 28 metals, its plasma frequencies missed the measured ones by 13% in the median and were mostly too high, most of all in the magnets Fe and FeSn, at 1.7 and 2.6 times the measured."}, "notes": ["BoltzTraP2 interpolated the bands from 213 irreducible k-points. The sums over the Fermi surface are at 300 K, without spin–orbit coupling, averaged over magnetic domains. The plasma frequency is Drude's, unscreened. All electrons are taken to have one mean free path λ, which isn't calculated. Correlations that make electrons heavier are left out.", "These are the figures of the magnetic order that is given, and can change much with that order.", "The remaining notes are on the crystal's structure and ground state.", "r²SCAN can give a metal moments that are too large, or that the real one lacks, and can choose the wrong order.", "r²SCAN's large moments on Mn made several metals' volumes over 5% too large in our tests."], "caution": "The crystal's structure or ground state is in some doubt; see the notes after the results.", "structure": {"cell": {"a": 6.056}, "sites": [["Mn", "4a", 0, 0, 0], ["Mn", "4c", 0.25, 0.25, 0.25], ["Rh", "4b", 0.5, 0.5, 0.5], ["Zn", "4d", 0.75, 0.75, 0.75]], "relaxed_in": "r²SCAN", "starting_structure": "a calculated one from the Alexandria database"}, "values": {"plasma_frequency_eV": 3.58, "rms_fermi_velocity_1e5_m_per_s": 3.87, "resistivity_times_mean_free_path_1e-16_ohm_m2": 15.3}, "ground_state": {"method": "r²SCAN", "program": "dft", "energy_above_hull_meV_per_atom": 30, "magnetic_order": "antiferromagnetic"}, "notes_on_the_results": {"notes": ["On their own k-mesh, these sums have 0.45 states per eV and atom at the Fermi level.", "The remaining notes are on the crystal's structure and ground state.", "In its magnetic order, a distortion strains the crystal by up to 1.2% and shifts atoms by up to 0.05 Å, which is averaged out in the structure that is given."]}, "run_times": {"this_property": ["r²SCAN single point with band energies, 3 runs (8 atoms, 864 k-points, spin-polarised): from 15 s (bands at 98 k-points) to 27 s (bands at 320 k-points) on 16 vCPUs (AMD EPYC), summing to 62 s.", "BoltzTraP2, band interpolation and Boltzmann transport, 2 runs (8 atoms, 8 bands): 4 s (98 irreducible k-points) and 4 s (213 irreducible k-points) on 4 vCPUs (Intel Xeon).", "Together these used 17 vCPU-minutes."]}}